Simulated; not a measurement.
{"formula": "HgCd2S3", "space_group": "Cc", "property": "point defect", "of": {"defect": "In on Cd's site", "site": ["Cd", "4a", 0.4985, 0.0829, 0.5002]}, "method": {"name": "DD-RSH-CAM supercell at one k-point, with the atoms held where r²SCAN+rVV10 left them after a search in PBEsol, and corrected for its size", "program": "VASP 6.6.1, with our DFT code for the band gap and the permittivities, and pydefect 0.10.1 for the correction", "known_error": "Seventeen donors' levels were 0.19 eV from measured ones on average, but the six deeper than 0.1 eV were 0.4 off and the worst 1.7."}, "notes": ["Only the nearest neighbours are listed, so longer bonds may be left out.", "A shallow level's depth isn't the hybrid's own, since the model takes its mass and permittivity from the study in r²SCAN.", "The remaining notes are on the crystal's structure and ground state.", "Without spin–orbit coupling, a narrow gap in r²SCAN+rVV10 of a compound of Sb, Te, Hg or Tl can be too wide as well as too narrow."], "caution": "Some of these results are doubtful; see the notes after them.", "values": {"host_band_gap_eV": 1.93, "stable_charges": [1, 0], "transition_levels": [{"charges": "+1/0", "above_valence_band_eV": 1.92, "below_conduction_band_eV": 0.01, "kind": "shallow donor"}]}, "structure": {"cell": {"a": 7.182, "b": 12.436, "c": 7.188, "beta": 109.53}, "sites": [["Hg", "4a", 0, 0.0841, 0], ["Cd", "4a", 0.0001, 0.25, 0.5002], ["Cd", "4a", 0.4985, 0.0829, 0.5002], ["S", "4a", 0.3729, 0.4159, 0.123], ["S", "4a", 0.3739, 0.2483, 0.6266], ["S", "4a", 0.3774, 0.0837, 0.1266]], "relaxed_in": "r²SCAN+rVV10", "starting_structure": "a calculated one from the Alexandria database"}, "ground_state": {"method": "r²SCAN+rVV10", "program": "our DFT code", "energy_above_hull_meV_per_atom": 18, "magnetic_order": "none"}, "notes_on_the_results": {"notes": ["Charges from +1 to −1 were calculated, in a supercell of 48 atoms whose images lie 11.0 Å apart. There, at one mean-value k-point, away from Γ, VASP relaxed ten defect structures with PBEsol, and then, with r²SCAN+rVV10, the best at each charge that the defect held. A relaxation stops, often at its first step in the second functional, once it is predicted to gain under 4 meV more in the first or 8 meV in the second, and that gain is counted. One that runs out of steps may have up to 50 meV left. The size correction (after Kumagai and Oba) uses a static permittivity of 11.8 to 12.6 by axis. Of two sites it is on the one that is lowest at a charge of +1, by 0.01 eV in PBEsol. Its other charges were started only there, and on another site its levels may differ.", "VASP then ran DD-RSH-CAM on two of the defect's structures and on the perfect cell, with the atoms held. Those are the states that were stable in r²SCAN or might become so, and the hybrid hasn't tested any other charge. The valence-band top is the perfect cell's highest level, moved by r²SCAN's step from its k-point to the true top, and the gap of 1.9 eV is DD-RSH-CAM's by our DFT code. These values leave out spin–orbit coupling, which hardly changes the ground state's gap. DD-RSH-CAM's share of exact exchange falls from 100% at short range to 15% at long range, which is the inverse of the crystal's electronic permittivity, and is half way between at 0.4 Å.", "As the Fermi level rises through the gap, the defect's charge goes from +1 to 0. (+1/0) is shallow: no deeper state of its electron was found, and a hydrogen-like model with a calculated band mass of 0.12 free-electron masses binds it by roughly 0.012 eV. No negative state was found to be stable in the gap.", "Counting from the valence-band top, the study from r²SCAN+rVV10's energies, in HSE06's gap of 1.5 eV, has (+1/0) shallow, about 0.012 eV from the conduction-band bottom by a hydrogen-like model.", "At a charge of +1, it has 4 S at 2.47 Å, where Cd had 4 S at 2.53 Å.", "In DD-RSH-CAM some of the charge is in a band at a charge of 0, so that state is left out.", "At a charge of −1 the extra electrons spread widely from each of the search's usual starting structures that settled in PBEsol, whose conduction band lies too low. So four distorted starting structures were relaxed again at a k-point where that band lies 0.66 eV higher. The lowest structure that kept those electrons localised was relaxed in r²SCAN+rVV10 at the usual k-point, and kept them there too.", "These further numbers aren't settled. A state at a charge of 0 isn't counted, since some of the charge is in a band. If it is counted, then by DD-RSH-CAM's own states, at +1 and 0, (+1/0) lies 0.54 eV inside the conduction band. The energy of so spread an electron depends on the cell. At its one k-point, the perfect crystal's lowest empty level lies 0.99 eV above the conduction-band bottom, and the electron gains up to 0.26 eV by exchange with itself."]}, "run_times": {"this_property": ["Our DFT code, r²SCAN DFPT permittivity and Born charges with their ground state (12 atoms, 84 k-points, 288-point k-mesh for the density and further k-points of its own for the field's response): 4.7 min on 16 vCPUs (AMD EPYC).", "Our DFT code, RPA@r²SCAN dielectric matrix at one q-point with its ground state (12 atoms, 3 k-points, 1,262 empty bands, 150 eV screening cutoff): 42 s on 16 vCPUs (AMD EPYC).", "Our DFT code, DD-RSH-CAM single point (12 atoms, 63 k-points): 5.0 min on 16 vCPUs (AMD EPYC).", "Our DFT code, r²SCAN single point, 2 runs (12 atoms): 10 s (32 k-points) and 32 s (135 k-points) on 4 vCPUs (AMD EPYC).", "Our DFT code, r²SCAN single point with band energies (12 atoms, 84 k-points, bands at 150 k-points): 22 s on 16 vCPUs (AMD EPYC).", "Our DFT code, r²SCAN single point with band energies, 2 runs (12 atoms): 18 s (4×4×4 k-mesh, bands at 4 k-points) and 33 s (84 k-points, bands at 5 k-points) on 4 vCPUs (AMD EPYC).", "Our DFT code, HSE06 single point (12 atoms, 63 k-points): 2.4 min on 16 vCPUs (AMD EPYC).", "Our DFT code, r²SCAN DFPT Γ-point phonons, permittivity and Born charges with their ground state (12 atoms, 84 k-points, 288-point k-mesh for the density and further k-points of its own for the field's response): 5.0 min on 16 vCPUs (AMD EPYC).", "pydefect, finite-size charge corrections, 11 runs: 1 to 3 s each on 4 vCPUs, summing to 26 s.", "Its runs, timed or not, include those on the perfect crystal, and the semilocal search for the defect's structures."]}}